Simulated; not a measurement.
{"material": "amorphous Hf₀.₈B₀.₂O₁.₁₆N₀.₅ on GaN", "family": "amorphous insulators on GaN and silicon carbide", "design": {"channel": "GaN", "host": "Hf", "guest": "B", "share": 0.2, "nitrogen": 0.3}, "what": "one cell of amorphous Hf₀.₈B₀.₂O₁.₁₆N₀.₅", "formula": "Hf32B8N20O46", "method": "Quenched from the melt with the learned potential PET-MAD, which also gave the vibrations, and relaxed with its cell in r²SCAN (our DFT code). The gap with vibrations is from one snapshot, so its difference from the gap at rest is noisy. A gap is at Γ. It passes over one filled level for every 20 anions, and up to as many empty ones that are spread over fewer than ten atoms. The optical permittivity is from r²SCAN in VASP.", "check_against_measurements": {"summary": "Barriers for holes were compared with 18 photoemission values from three groups, mostly of simple oxides on GaN. A change of insulator within one group's values was 0.63 eV off, against 1.03 eV for predicting no change, but among the metal oxides alone it was hardly better than predicting no change. Barriers for electrons failed the same check (1.6 eV off, no better than no change), and oxynitrides, the interface's own dipole and the other properties are unchecked.", "properties": {"barrier for holes": {"bar": "missed, with an error in a change of 0.63 eV, where 0.5 was allowed and predicting no change gives 1.03", "least_change_taken_as_resolved": "0.65 eV"}}, "failed": {"barrier for electrons": "an error in a change of 1.63 eV, against a bar of 0.50 and 1.60 for predicting no change"}}, "known_limit": "Against 12 measured cases on GaN and SiC, ten of this method's conduction edges were within about 0.8 eV, as often high as low. MgO's was about 3 eV too low, and that of an oxide of Al and Ti 1.5 eV too high. So a change in the barrier for electrons between insulators was no better than predicting none.", "caveats": ["By our own rule, a cell is partly crystallised if its cations' strongest Bragg peak is over half a perfect crystal's. Glassy ones have 0.15 to 0.4 of it, and some lie between.", "The hybrid's gaps of these glasses can miss those of real films by about 2 eV either way. Silica's is 9.9 eV against a measured 8.9 (Afanas'ev and Stesmans, 2000), and MgO's barriers on GaN are 2.3 eV for holes and 0.1 for electrons, against a measured 1.2 and 2.8 (Supardan and colleagues, 2019)."], "quench_ps": 13.8, "partly_crystallised": false, "density_g_cm3": 8.86, "optical_permittivity_zz": 4.932, "gap_ev": {"r2scan": 3.497, "hse06": 4.366, "dielectric_dependent_pbe0": 4.728, "dielectric_dependent_pbe0_with_vibrations": 4.526}, "cations": {"B": {"anions_around": 2.75, "median_bond_angstrom": 1.38}, "Hf": {"anions_around": 6.469, "median_bond_angstrom": 2.136}}, "largest_force_left_ev_angstrom": 0.045, "structure_from_learned_potential": {"lattice_angstrom": [[10.867, 0.0, 0.0], [0.0, 10.867, 0.0], [0.0, 0.0, 10.867]], "sites_fractional": [["O", 0.9504, 0.5138, 0.6528], ["O", 0.6572, 0.1473, 0.6758], ["O", 0.3255, 0.218, 0.746], ["O", 0.0678, 0.106, 0.0092], ["O", 0.665, 0.5774, 0.14], ["O", 0.7099, 0.5793, 0.9343], ["Hf", 0.7082, 0.8459, 0.891], ["Hf", 0.5698, 0.4559, 0.0028], ["Hf", 0.641, 0.7558, 0.3381], ["Hf", 0.6777, 0.2818, 0.5204], ["Hf", 0.6019, 0.959, 0.6217], ["B", 0.562, 0.5598, 0.6806], ["Hf", 0.0858, 0.1802, 0.8348], ["N", 0.6798, 0.5526, 0.6464], ["O", 0.3413, 0.821, 0.6554], ["O", 0.2511, 0.5987, 0.5172], ["Hf", 0.9896, 0.2997, 0.4996], ["N", 0.0901, 0.9744, 0.2099], ["O", 0.7948, 0.3364, 0.6635], ["Hf", 0.8946, 0.9126, 0.1289], ["O", 0.3332, 0.9329, 0.3604], ["O", 0.464, 0.6172, 0.9774], ["Hf", 0.304, 0.3065, 0.0598], ["B", 0.3304, 0.0997, 0.8025], ["O", 0.4381, 0.3668, 0.1777], ["O", 0.8224, 0.7435, 0.7907], ["N", 0.9201, 0.7135, 0.5335], ["O", 0.0283, 0.8388, 0.0031], ["O", 0.2878, 0.6726, 0.224], ["Hf", 0.814, 0.4781, 0.7944], ["Hf", 0.0869, 0.6467, 0.612], ["Hf", 0.3571, 0.2144, 0.5425], ["O", 0.6772, 0.3378, 0.1112], ["Hf", 0.3584, 0.7718, 0.4659], ["O", 0.9617, 0.5308, 0.8975], ["O", 0.2798, 0.3904, 0.5827], ["N", 0.409, 0.2254, 0.3612], ["O", 0.8532, 0.1642, 0.5237], ["Hf", 0.182, 0.9527, 0.0261], ["O", 0.9813, 0.9726, 0.4512], ["O", 0.5427, 0.7938, 0.1985], ["N", 0.8313, 0.3834, 0.4185], ["Hf", 0.8183, 0.5511, 0.5209], ["Hf", 0.7779, 0.1831, 0.0428], ["O", 0.3445, 0.9217, 0.1103], ["Hf", 0.16, 0.0029, 0.3899], ["N", 0.8171, 0.8534, 0.295], ["B", 0.2181, 0.4767, 0.5106], ["N", 0.4879, 0.6286, 0.405], ["N", 0.4483, 0.5696, 0.7261], ["B", 0.1712, 0.6447, 0.1954], ["N", 0.5695, 0.3995, 0.3602], ["O", 0.0736, 0.1882, 0.376], ["Hf", 0.4856, 0.0288, 0.031], ["N", 0.1598, 0.8251, 0.4855], ["O", 0.5243, 0.8536, 0.9602], ["O", 0.0329, 0.2544, 0.6721], ["N", 0.1448, 0.3225, 0.1472], ["N", 0.1163, 0.5859, 0.0817], ["N", 0.268, 0.7747, 0.9342], ["Hf", 0.8148, 0.0316, 0.3836], ["N", 0.2215, 0.0332, 0.8289], ["N", 0.5444, 0.8684, 0.4566], ["O", 0.1678, 0.3407, 0.899], ["O", 0.5611, 0.0558, 0.1901], ["O", 0.764, 0.9752, 0.7683], ["Hf", 0.403, 0.7455, 0.0971], ["Hf", 0.4198, 0.7405, 0.8166], ["Hf", 0.8441, 0.1534, 0.719], ["Hf", 0.7654, 0.4395, 0.2451], ["N", 0.8562, 0.091, 0.2036], ["O", 0.5112, 0.3121, 0.6185], ["B", 0.5254, 0.516, 0.3868], ["Hf", 0.0235, 0.4078, 0.0301], ["O", 0.7508, 0.602, 0.3563], ["B", 0.7267, 0.6387, 0.0466], ["O", 0.5763, 0.8206, 0.7426], ["Hf", 0.8932, 0.8597, 0.6725], ["O", 0.9016, 0.3072, 0.1348], ["N", 0.0696, 0.7852, 0.7338], ["O", 0.6532, 0.1282, 0.4144], ["B", 0.468, 0.3258, 0.2958], ["Hf", 0.4894, 0.0399, 0.3564], ["O", 0.107, 0.4472, 0.4646], ["Hf", 0.3075, 0.4324, 0.7712], ["O", 0.9934, 0.0236, 0.719], ["N", 0.4216, 0.3688, 0.912], ["O", 0.1864, 0.5693, 0.7725], ["O", 0.7758, 0.9845, 0.0049], ["O", 0.2167, 0.082, 0.5558], ["O", 0.9079, 0.5314, 0.1531], ["O", 0.7791, 0.752, 0.05], ["Hf", 0.9834, 0.795, 0.3837], ["O", 0.6582, 0.3751, 0.8558], ["O", 0.4606, 0.0671, 0.5588], ["O", 0.3292, 0.1323, 0.0392], ["Hf", 0.5355, 0.242, 0.8001], ["Hf", 0.1796, 0.9264, 0.6686], ["B", 0.0101, 0.599, 0.1693], ["N", 0.8948, 0.2335, 0.889], ["N", 0.0604, 0.6688, 0.2669], ["O", 0.7659, 0.926, 0.5436], ["Hf", 0.1008, 0.6899, 0.9065], ["O", 0.6099, 0.1559, 0.9553], ["O", 0.4486, 0.0621, 0.8244], ["Hf", 0.036, 0.1704, 0.191]]}, "structure_after_r2scan": {"lattice_angstrom": [[10.958, -0.171, 0.25], [-0.171, 10.772, -0.189], [0.25, -0.189, 10.831]], "sites_fractional": [["O", 0.9457, 0.5079, 0.6396], ["O", 0.6567, 0.144, 0.6767], ["O", 0.3288, 0.2184, 0.7433], ["O", 0.0595, 0.1002, 0.0139], ["O", 0.6568, 0.5967, 0.1544], ["O", 0.716, 0.5771, 0.9481], ["Hf", 0.7039, 0.8523, 0.8903], ["Hf", 0.5633, 0.4614, 0.0086], ["Hf", 0.6431, 0.7496, 0.3224], ["Hf", 0.6833, 0.2709, 0.522], ["Hf", 0.6027, 0.955, 0.6163], ["B", 0.5608, 0.5567, 0.6858], ["Hf", 0.0803, 0.1692, 0.8391], ["N", 0.6795, 0.5535, 0.6536], ["O", 0.3438, 0.8196, 0.654], ["O", 0.2662, 0.5968, 0.5146], ["Hf", 0.9816, 0.3114, 0.5201], ["N", 0.0919, 0.9782, 0.2139], ["O", 0.7968, 0.3336, 0.6703], ["Hf", 0.8936, 0.9159, 0.1218], ["O", 0.3383, 0.9287, 0.361], ["O", 0.4752, 0.6306, 0.9783], ["Hf", 0.293, 0.3162, 0.0612], ["B", 0.3275, 0.1022, 0.8019], ["O", 0.4313, 0.362, 0.1788], ["O", 0.8182, 0.7433, 0.7898], ["N", 0.926, 0.7118, 0.531], ["O", 0.0302, 0.8351, 0.0046], ["O", 0.2888, 0.6674, 0.2116], ["Hf", 0.8107, 0.4867, 0.7949], ["Hf", 0.0903, 0.6434, 0.5985], ["Hf", 0.366, 0.206, 0.5374], ["O", 0.6727, 0.348, 0.1082], ["Hf", 0.3639, 0.7673, 0.4612], ["O", 0.9612, 0.5285, 0.8922], ["O", 0.292, 0.3867, 0.5783], ["N", 0.416, 0.2088, 0.3534], ["O", 0.8546, 0.1609, 0.5332], ["Hf", 0.1831, 0.9554, 0.0305], ["O", 0.9889, 0.9634, 0.4598], ["O", 0.5356, 0.8295, 0.2096], ["N", 0.8258, 0.3814, 0.4229], ["Hf", 0.8128, 0.5561, 0.5205], ["Hf", 0.7667, 0.1806, 0.0584], ["O", 0.3442, 0.9354, 0.1134], ["Hf", 0.1661, 0.0005, 0.3912], ["N", 0.8257, 0.8485, 0.2921], ["B", 0.2318, 0.4733, 0.5142], ["N", 0.4891, 0.6242, 0.3868], ["N", 0.4448, 0.5661, 0.7269], ["B", 0.1724, 0.6351, 0.1883], ["N", 0.5696, 0.3923, 0.3533], ["O", 0.0641, 0.1926, 0.3855], ["Hf", 0.4797, 0.0467, 0.0254], ["N", 0.1647, 0.8188, 0.4837], ["O", 0.5227, 0.8692, 0.9616], ["O", 0.027, 0.2543, 0.6834], ["N", 0.1281, 0.3316, 0.1444], ["N", 0.1148, 0.5834, 0.0731], ["N", 0.27, 0.7768, 0.9381], ["Hf", 0.8287, 0.0278, 0.3912], ["N", 0.2196, 0.032, 0.8283], ["N", 0.5491, 0.8598, 0.4525], ["O", 0.1645, 0.3371, 0.8984], ["O", 0.5737, 0.0818, 0.1729], ["O", 0.7627, 0.976, 0.766], ["Hf", 0.4066, 0.7608, 0.0978], ["Hf", 0.4177, 0.7411, 0.8135], ["Hf", 0.8403, 0.1568, 0.7325], ["Hf", 0.7641, 0.4379, 0.2484], ["N", 0.8551, 0.0889, 0.2102], ["O", 0.5186, 0.3094, 0.6165], ["B", 0.5254, 0.5096, 0.3754], ["Hf", 0.008, 0.3994, 0.0235], ["O", 0.7557, 0.603, 0.3583], ["B", 0.7232, 0.6477, 0.0555], ["O", 0.5755, 0.8212, 0.7414], ["Hf", 0.8956, 0.86, 0.6701], ["O", 0.8895, 0.3085, 0.1517], ["N", 0.0691, 0.7809, 0.7307], ["O", 0.6614, 0.1121, 0.4141], ["B", 0.4691, 0.3147, 0.2901], ["Hf", 0.5025, 0.0231, 0.3404], ["O", 0.117, 0.4468, 0.4787], ["Hf", 0.3028, 0.4265, 0.7711], ["O", 0.9906, 0.0241, 0.7275], ["N", 0.4169, 0.3755, 0.9144], ["O", 0.1873, 0.5659, 0.7639], ["O", 0.7812, 0.9897, 0.0012], ["O", 0.2186, 0.0814, 0.556], ["O", 0.9002, 0.5376, 0.1447], ["O", 0.7696, 0.7654, 0.0514], ["Hf", 0.9832, 0.7886, 0.3754], ["O", 0.6519, 0.3839, 0.8552], ["O", 0.4647, 0.0602, 0.5523], ["O", 0.3172, 0.141, 0.0403], ["Hf", 0.5348, 0.2469, 0.7974], ["Hf", 0.185, 0.9196, 0.6673], ["B", 0.0097, 0.5942, 0.1646], ["N", 0.8936, 0.2386, 0.9049], ["N", 0.0645, 0.6511, 0.2701], ["O", 0.7682, 0.9151, 0.5426], ["Hf", 0.1028, 0.6855, 0.9025], ["O", 0.616, 0.1591, 0.9423], ["O", 0.4433, 0.0681, 0.8264], ["Hf", 0.0315, 0.1749, 0.2024]]}, "run_times": ["r²SCAN and HSE06 on the channel's crystal in our DFT code (4 atoms): 11 s on 16 vCPUs (Intel Xeon).", "melt, quench and vibrations of the glass with PET-MAD, 6 runs (106 atoms): 1,782 to 2,114 s each on 4 vCPUs (AMD EPYC).", "r²SCAN relaxation of the glass in our DFT code, 6 runs (106 atoms): 197 to 1,132 s each on 16 vCPUs (AMD EPYC, Intel Xeon).", "levels of the glass in our DFT code, once with HSE06 and twice with dielectric-dependent PBE0, 6 runs (106 atoms): 502 to 942 s each on 16 vCPUs (AMD EPYC, Intel Xeon).", "melt and quench of the insulator on the channel with PET-MAD, 10 runs (295 atoms): 1,401 to 2,539 s each on 16 vCPUs (AMD EPYC).", "r²SCAN relaxation of the stack in our DFT code, 10 runs (385 atoms): 489 to 1,904 s each on 16 vCPUs (AMD EPYC, Intel Xeon)."]}